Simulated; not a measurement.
{"formula": "Cu3Sn", "space_group": "Cmcm", "property": "relaxed structure and ground state", "method": {"name": "RPBE", "program": "dft", "in_general": "The crystal is relaxed with density functional theory in a plane-wave PAW code, using RPBE, a GGA functional, with spin. DFT starts from a learned potential's guess (PET-MAD or PET-OMat) where that lies near the starting structure, and from the starting structure too where the guess goes far. A few collinear magnetic orders are tried wherever a moment survives, and the relaxation keeps the starting symmetry unless such an order lowers it. All this is at 0 K, for perfectly ordered crystals, without zero-point energy, spin–orbit coupling, a Hubbard U or long-range dispersion forces."}, "values": {"volume_Å3_per_atom": 15.11, "density_g_per_cm3": 8.5, "formation_energy_eV_per_atom": 0.017, "band_gap_eV": 0.0, "magnetic_order": "none"}, "structure": {"cell": {"a": 5.601, "b": 49.271, "c": 4.38}, "sites": [["Cu", "4c", 0, 0.03, 0.25], ["Cu", "4c", 0, 0.1291, 0.25], ["Cu", "4c", 0, 0.2295, 0.25], ["Cu", "4c", 0, 0.3298, 0.25], ["Cu", "4c", 0, 0.4306, 0.25], ["Cu", "8g", 0.2377, 0.9844, 0.25], ["Cu", "8g", 0.2439, 0.5844, 0.25], ["Cu", "8g", 0.2462, 0.6845, 0.25], ["Cu", "8g", 0.2467, 0.7847, 0.25], ["Cu", "8g", 0.2489, 0.8847, 0.25], ["Sn", "4c", 0, 0.5341, 0.25], ["Sn", "4c", 0, 0.6346, 0.25], ["Sn", "4c", 0, 0.7346, 0.25], ["Sn", "4c", 0, 0.8347, 0.25], ["Sn", "4c", 0, 0.9339, 0.25]], "relaxed_in": "RPBE", "starting_structure": "a measured one from the Crystallography Open Database", "before_relaxation": {"space_group": "Cmcm", "cell": {"a": 5.52, "b": 47.79, "c": 4.333}, "sites": [["Cu", "4c", 0, 0.0309, 0.25], ["Cu", "4c", 0, 0.1304, 0.25], ["Cu", "4c", 0, 0.2308, 0.25], ["Cu", "4c", 0, 0.3308, 0.25], ["Cu", "4c", 0, 0.4314, 0.25], ["Cu", "8g", 0.2385, 0.984, 0.25], ["Cu", "8g", 0.2466, 0.5841, 0.25], ["Cu", "8g", 0.2474, 0.6843, 0.25], ["Cu", "8g", 0.248, 0.784, 0.25], ["Cu", "8g", 0.2489, 0.8838, 0.25], ["Sn", "4c", 0, 0.5338, 0.25], ["Sn", "4c", 0, 0.6338, 0.25], ["Sn", "4c", 0, 0.7339, 0.25], ["Sn", "4c", 0, 0.8337, 0.25], ["Sn", "4c", 0, 0.9332, 0.25]]}}, "measured": ["Measured at 293 K: a = 5.520 Å, b = 47.790 Å and c = 4.333 Å (Müller and Lidin, Acta Crystallographica B, 2014; COD 2310774). The relaxed volume is 5.8% larger. In the measured cell, the relaxed fractional coordinates put every atom within 0.07 Å of its measured place."], "notes_on_the_results": {"notes": ["Relaxed Cu₃Sn: space group Cmcm, 40 atoms in the primitive cell, 15.11 Å³ per atom, 8.50 g/cm³", "Neighbours: Cu1, Cu3, Cu4 and Cu5 have 8 Cu (6 at 2.61 to 2.68 and 2 at 3.03 to 3.07 Å) and 4 Sn at 2.80 to 2.82 Å [anticuboctahedron]. Cu2 has 8 Cu (2 at 2.63, 4 at 2.68 and 2 at 3.08 Å) and 4 Sn (2 at 2.81 and 2 at 2.83 Å) [anticuboctahedron]. Cu6, Cu7, Cu8, Cu9 and Cu10 have 8 Cu at 2.61 to 3.08 Å and 4 Sn at 2.77 to 2.86 Å [anticuboctahedron]. Sn1, Sn2, Sn3, Sn4 and Sn5 have 12 Cu at 2.77 to 2.86 Å [anticuboctahedron]. The shortest Sn–Sn distance is 3.86 Å.", "Formation energy: 0.017 eV per atom, from fcc Cu (space group Fm-3m) and grey Sn (space group Fd-3m).", "Magnetism: no moments. No lower state came from starting with parallel spins.", "Band gap (RPBE): none, so it is a metal. The density of states at the Fermi level, averaged over about 0.1 eV, is 0.28 per eV per atom."]}, "run_times": {"this_calculation": ["The learned potential PET-MAD, first guess at the structure, which DFT may not use (40 atoms): 15 s on 4 vCPUs (Intel Xeon).", "RPBE single point, 2 runs (40 atoms): 48 s (56 k-points, light settings) and 88 s (30 k-points, spin-polarised) on 4 vCPUs (AMD EPYC).", "RPBE single point, 3 runs (40 atoms): from 36 s (56 k-points, spin-polarised, light settings) to 58 s (180 k-points) on 16 vCPUs, summing to 2.3 min.", "RPBE relaxation, 2 runs (40 atoms, 5 steps): 64 s (70 k-points) and 84 s (180 k-points) on 16 vCPUs.", "RPBE single point with band energies (40 atoms, 70 k-points, bands at 95 k-points): 89 s on 16 vCPUs (AMD EPYC).", "Together these used 1.8 vCPU-hours."]}}